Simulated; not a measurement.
{"step": "WHBr* → WBr* + H*", "face": "W(110)", "about": "Part of a network of reactions for the thermal atomic layer deposition of W on itself. The slab was cut from the crystal at rev-vdW-DF2's lattice (a = 3.172 Å), and is 6.7 Å thick, with its lowest 50% of atoms held. In rev-vdW-DF2's tests of this slab with Cl, CO and an adatom, a finer k-mesh than the energies' moved an energy of adsorption by up to 0.04 eV (2.1%), a wider cell (where the site was the same) by 0.010 eV (0.5%), and more held layers by 0.02 eV (0.8%), where the percentages are of those energies' mean size.", "method": "Plane-wave PAW DFT in our DFT code. rev-vdW-DF2 made the structures and vibrations, from starts that learned potentials proposed, and r²SCAN+rVV10, optB88-vdW and RPBE are single points on those structures. optB88-vdW is close kin to rev-vdW-DF2, so their agreement shows little, and RPBE has no dispersion, so it binds large fragments too weakly. A star marks what is adsorbed. Each fragment is alone in its cell on a clean face, where a film that grows is crowded and rough. Energies are electronic, with no zero-point energy unless they say so. The slab is W64, with its lowest 32 atoms held, in a cell of 1.14 nm² by 25 Å, with a dipole correction. Its k-mesh is 3×3 for structures and 3×3 for energies, which are extrapolated from a Gaussian smearing of 0.2 eV. Each energy had a search for lower electronic states. rev-vdW-DF2's also tested for a magnet, and the other methods have spin only where it found one. Wavenumbers are with the slab held still, so by the reduced mass the stretch of a bond to one of its atoms is too low, by up to about half where that atom is much the lighter. Reactants and products are each at their lowest found, and apart, from runs that aren't among those timed here. Atoms count as bonded within 1.22 times the sum of their covalent radii plus 0.1 Å, and hollows of different stacking aren't told apart.", "search": "The learned potential PET-MAD began 18 scans and 40 guesses with the bonds half made, and refined the lowest, which it also tried at 24 other places. Another learned potential climbed from 32 copies of the lowest tops. DFT tried 4 of the lowest paths, and a lower one may exist. Moves between sites and conformers are taken to be faster than the step. One calculator jumped between all these structures, which is the likely cause of any warning on its trajectory's energy.", "known_errors": ["Against 15 barriers of small molecules on Ru, Rh, Ir and NiAl, derived from measurements (three are those of functionals that match molecular beams, one of them RPBE), the mean absolute error was 0.41 eV (46% of the mean size) in rev-vdW-DF2, 0.50 (55%) in r²SCAN+rVV10, 0.35 (39%) in optB88-vdW and 0.16 (18%) in RPBE. On average rev-vdW-DF2 put the 7 from the gas 0.56 eV (77%) too low, the 5 splittings on the surface 0.29 eV (31%) too low and the 3 recombinations 0.28 eV (22%) too high. In rev-vdW-DF2, 29 differences between them of over 0.2 eV (0.87 on average) were 58% off, and 86% had the right sign. So rev-vdW-DF2 missed our pass mark (0.2 eV and 25%, with differences under 50% off and 85% right in sign). RPBE met it. Trends between faces are barely tested. No measured case had a halogen, a precursor or a large ligand, or was on Mo or a silicide.", "In all 26 whole reactions that were checked against tabulated enthalpies (of metal halides, carbonyls and RuO₄), all four methods put the way from the gaseous precursor to the film too far uphill, by a mean 1.6 to 1.9 eV a molecule (47% to 57% of the mean size). Their spread doesn't show this error, and how it's shared among the steps is unknown.", "A random 162 steps were searched again on PET-MAD alone, about three times as hard and from another seed. In rev-vdW-DF2 its top was over 0.1 eV lower (about 14% of a typical barrier) in 24, and that much higher in 11. Only 10 of the lower ones were converged saddles that lead to the products, and those were at most 0.5 eV lower.", "As a test of the program alone, VASP made r²SCAN+rVV10 single points on the same structures for 1099 steps of smaller fragments without spin. Its barriers differed from our DFT code's by a mean 0.004 eV (0.6% of their mean size), and by at most 0.03."], "outcome": "The top is a saddle that was converged on DFT's forces, with a negative curvature along its mode. DFT relaxations from its two sides gave the structures before and after it. Those could stop at 0.05 eV/Å, so either may be a shelf and no true minimum.", "top_above_the_reactants_eV": {"rev-vdW-DF2": 0.61, "r²SCAN+rVV10": 0.54, "optB88-vdW": 0.62, "RPBE": 0.38, "range": "0.24 eV, 45% of their mean size (0.08 eV without RPBE)"}, "reaction_energy_eV": {"rev-vdW-DF2": 0.2, "r²SCAN+rVV10": 0.09, "optB88-vdW": 0.2, "RPBE": -0.05, "range": "0.25 eV, 185% of their mean size (0.11 eV without RPBE)", "signs": "differ, but only by RPBE's"}, "rates": {"about": "By transition-state theory, at kT/h over the highest in free energy of the top and the two sides, with no tunnelling, diffusion or count of equivalent paths. Where two fragments meet, a constant is per site, and is to be multiplied by both coverages. The adsorbate's atoms vibrate harmonically on a rigid slab, with imaginary modes and those under 50 cm⁻¹ raised to that, which understates the entropy of what is loosely bound.", "°C": [200, 300, 400], "forward": {"rev-vdW-DF2_zero_point_change_to_the_top_eV": -0.06, "rev-vdW-DF2_prefactor_over_the_top_at_300_°C_per_s": "1.1e+13", "log10_rate_constant_per_s": {"rev-vdW-DF2": [7.2, 8.3, 9.0], "r²SCAN+rVV10": [7.9, 8.8, 9.5], "optB88-vdW": [7.1, 8.2, 9.0], "RPBE": [9.6, 10.2, 10.7], "range": [2.5, 2.0, 1.7], "range_without_RPBE": [0.8, 0.6, 0.5]}}, "backward": {"rev-vdW-DF2_zero_point_change_to_the_top_eV": -0.04, "rev-vdW-DF2_prefactor_over_the_top_at_300_°C_per_s": "9.5e+12", "log10_rate_constant_per_s": {"rev-vdW-DF2": [9.0, 9.7, 10.2], "r²SCAN+rVV10": [8.5, 9.4, 9.9], "optB88-vdW": [8.9, 9.7, 10.2], "RPBE": [8.7, 9.5, 10.0], "range": [0.5, 0.3, 0.3], "range_without_RPBE": [0.5, 0.3, 0.3]}}}, "in_rev-vdW-DF2": {"apart": {"WHBr*": "W to 4 W; Br to 1 W; H to 1 W", "WBr*": "W to 4 W", "H*": "H to 3 W"}, "along_the_path": {"before": {"eV_against_the_top_on_the_structures_mesh": -0.24, "parting_W1–H3_Å": 1.9, "bonded": "W to 4 W; H to 2 W"}, "top": {"eV_against_the_top_on_the_structures_mesh": 0.0, "parting_W1–H3_Å": 2.88, "bonded": "W to 4 W; H to 2 W"}, "after": {"eV_against_the_top_on_the_structures_mesh": -0.41, "parting_W1–H3_Å": 3.49, "bonded": "W to 4 W; H to 3 W"}}, "at_the_top": {"bonds_to_the_slab_Å": {"W1–W(s)": [2.5, 2.53, 2.69, 2.93], "H3–W(s)": [1.95, 1.96]}, "own_bonds_Å": {"W1–Br2": 2.44}, "bader_charge_e": -0.57, "bader_charges_e": {"W1": 0.32, "Br2": -0.49, "H3": -0.4}, "work_function_eV": {"clean": 5.02, "with_it": 5.38}, "d_band_centre_of_the_bonded_atoms_when_clean_eV": 0.0, "largest_move_of_a_slab_atom_Å": 0.14, "wavenumbers_cm-1": "683i 19 22 75 128 138 264 985 1188", "structure_Å": "W1 0.00 0.00 1.89; Br2 0.26 -0.12 4.30; H3 -2.78 -0.08 1.13; W(s) -1.11 -1.30 0.02; W(s) -1.91 1.34 0.11; W(s) 1.63 -1.21 0.12; W(s) 0.80 1.42 -0.01; W(s) -3.87 -1.26 0.01"}}, "run_times": ["a search for a fragment's poses with the learned potential PET-MAD (67 atoms): 106 s on 16 vCPUs (AMD EPYC).", "a search for a step's saddles with the learned potential PET-MAD (67 atoms): 368 s on 16 vCPUs (AMD EPYC).", "rev-vdW-DF2 search for a saddle and its ends in our DFT code, with the learned potential PET-MAD choosing the steps, 2 runs (67 atoms): 368 to 5,235 s each on 16 vCPUs (AMD EPYC, Intel Xeon).", "rev-vdW-DF2 relaxation of a slab in our DFT code (64 atoms): 78 s on 16 vCPUs (Intel Xeon).", "rev-vdW-DF2 single point on a slab in our DFT code, with a search for lower electronic states, 3 runs (64 to 67 atoms): 122 to 322 s each on 16 vCPUs (AMD EPYC, Intel Xeon).", "r²SCAN+rVV10 single point on a slab in our DFT code, with a search for lower electronic states, 2 runs (64 to 67 atoms): 151 to 171 s each on 16 vCPUs (AMD EPYC).", "optB88-vdW single point on a slab in our DFT code, with a search for lower electronic states, 2 runs (64 to 67 atoms): 43 to 45 s each on 16 vCPUs (AMD EPYC).", "RPBE single point on a slab in our DFT code, with a search for lower electronic states, 2 runs (64 to 67 atoms): 29 to 73 s each on 16 vCPUs (AMD EPYC, Intel Xeon).", "searches for saddles and their ends with a learned potential, and not DFT (67 atoms): 16 s on one shared H100.", "rev-vdW-DF2 force constants of an adsorbate by finite differences in our DFT code (67 atoms): 821 s on 16 vCPUs (Intel Xeon)."]}